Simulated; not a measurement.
{"step": "NH2* + O* → NH* + OH*", "face": "NiAl(110)", "about": "Part of a network of reactions for the thermal atomic layer deposition of NiAl on itself. The slab was cut from the crystal at rev-vdW-DF2's lattice (a = 2.881 Å), and is 6.2 Å thick, with its lowest 50% of atoms held and Al and Ni outermost. In rev-vdW-DF2 it had the lowest surface energy of 8 endings of 5 low-index faces that aren't polar, each in its smallest cell, at chemical potentials midway between those of the film's equilibria with its two neighbouring solids. In rev-vdW-DF2's tests of this slab with Cl, CO and an adatom, a finer k-mesh than the energies' moved an energy of adsorption by up to 0.02 eV (1.2%), a wider cell (where the site was the same) by 0.01 eV (1.1%), and more held layers by 0.04 eV (2.9%), where the percentages are of those energies' mean size.", "method": "Plane-wave PAW DFT in our DFT code. rev-vdW-DF2 made the structures and vibrations, from starts that learned potentials proposed, and r²SCAN+rVV10, optB88-vdW and RPBE are single points on those structures. optB88-vdW is close kin to rev-vdW-DF2, so their agreement shows little, and RPBE has no dispersion, so it binds large fragments too weakly. A star marks what is adsorbed. Each fragment is alone in its cell on a clean face, where a film that grows is crowded and rough. Energies are electronic, with no zero-point energy unless they say so. The slab is Al32Ni32, with its lowest 32 atoms held, in a cell of 0.94 nm² by 22.5 Å, with a dipole correction. Its k-mesh is 2×2 shifted for structures and 3×3 for energies, which are extrapolated from a Gaussian smearing of 0.2 eV. Each energy had a search for lower electronic states. rev-vdW-DF2's also tested for a magnet, and the other methods have spin only where it found one. Wavenumbers are with the slab held still, so by the reduced mass the stretch of a bond to one of its atoms is too low, by up to about half where that atom is much the lighter. Reactants and products are each at their lowest found, and apart, from runs that aren't among those timed here. Atoms count as bonded within 1.22 times the sum of their covalent radii plus 0.1 Å, and hollows of different stacking aren't told apart.", "search": "The learned potential PET-MAD began 18 scans and 40 guesses with the bonds half made, and refined the lowest, which it also tried at 24 other places. Another learned potential climbed from 32 copies of the lowest tops. DFT tried 3 of the lowest paths, and a lower one may exist. Moves between sites and conformers are taken to be faster than the step. One calculator jumped between all these structures, which is the likely cause of any warning on its trajectory's energy.", "known_errors": ["Against 15 barriers of small molecules on Ru, Rh, Ir and NiAl, derived from measurements (three are those of functionals that match molecular beams, one of them RPBE), the mean absolute error was 0.41 eV (46% of the mean size) in rev-vdW-DF2, 0.50 (55%) in r²SCAN+rVV10, 0.35 (39%) in optB88-vdW and 0.16 (18%) in RPBE. On average rev-vdW-DF2 put the 7 from the gas 0.56 eV (77%) too low, the 5 splittings on the surface 0.29 eV (31%) too low and the 3 recombinations 0.28 eV (22%) too high. In rev-vdW-DF2, 29 differences between them of over 0.2 eV (0.87 on average) were 58% off, and 86% had the right sign. So rev-vdW-DF2 missed our pass mark (0.2 eV and 25%, with differences under 50% off and 85% right in sign). RPBE met it. Trends between faces are barely tested. No measured case had a halogen, a precursor or a large ligand, or was on Mo or a silicide.", "A random 162 steps were searched again on PET-MAD alone, about three times as hard and from another seed. In rev-vdW-DF2 its top was over 0.1 eV lower (about 14% of a typical barrier) in 24, and that much higher in 11. Only 10 of the lower ones were converged saddles that lead to the products, and those were at most 0.5 eV lower.", "As a test of the program alone, VASP made r²SCAN+rVV10 single points on the same structures for 1099 steps of smaller fragments without spin. Its barriers differed from our DFT code's by a mean 0.004 eV (0.6% of their mean size), and by at most 0.03."], "outcome": "The top is a saddle that was converged on DFT's forces, with a negative curvature along its mode. DFT relaxations from its two sides gave the structures before and after it. Those could stop at 0.05 eV/Å, so either may be a shelf and no true minimum.", "top_above_the_reactants_eV": {"rev-vdW-DF2": 1.03, "r²SCAN+rVV10": 1.0, "optB88-vdW": 1.13, "RPBE": 1.17, "range": "0.17 eV, 16% of their mean size (0.13 eV without RPBE)"}, "reaction_energy_eV": {"rev-vdW-DF2": 0.2, "r²SCAN+rVV10": 0.13, "optB88-vdW": 0.26, "RPBE": 0.26, "range": "0.13 eV, 61% of their mean size (0.13 eV without RPBE)", "signs": "agree"}, "rates": {"about": "By transition-state theory, at kT/h over the highest in free energy of the top and the two sides, with no tunnelling, diffusion or count of equivalent paths. Where two fragments meet, a constant is per site, and is to be multiplied by both coverages. The adsorbate's atoms vibrate harmonically on a rigid slab, with imaginary modes and those under 50 cm⁻¹ raised to that, which understates the entropy of what is loosely bound.", "°C": [200, 300, 400], "forward": {"rev-vdW-DF2_zero_point_change_to_the_top_eV": -0.15, "rev-vdW-DF2_prefactor_over_the_top_at_300_°C_per_s": "5.9e+12", "log10_rate_constant_per_s": {"rev-vdW-DF2": [3.4, 5.0, 6.2], "r²SCAN+rVV10": [3.7, 5.3, 6.4], "optB88-vdW": [2.3, 4.1, 5.5], "RPBE": [1.9, 3.9, 5.2], "range": [1.8, 1.4, 1.2], "range_without_RPBE": [1.4, 1.2, 0.9]}}, "backward": {"rev-vdW-DF2_zero_point_change_to_the_top_eV": -0.11, "rev-vdW-DF2_prefactor_over_the_top_at_300_°C_per_s": "2.3e+12", "log10_rate_constant_per_s": {"rev-vdW-DF2": [4.7, 6.0, 7.0], "r²SCAN+rVV10": [4.2, 5.6, 6.6], "optB88-vdW": [4.2, 5.6, 6.6], "RPBE": [3.9, 5.4, 6.4], "range": [0.8, 0.6, 0.6], "range_without_RPBE": [0.5, 0.4, 0.4]}}}, "in_rev-vdW-DF2": {"apart": {"NH2*": "N to 2 Al", "O*": "O to 2 Al and 1 Ni", "NH*": "N to 2 Al and 1 Ni", "OH*": "O to 2 Al"}, "along_the_path": {"before": {"eV_against_the_top_on_the_structures_mesh": -1.26, "parting_N1–H3_Å": 1.03, "forming_H3–O4_Å": 2.37, "bonded": "N to 1 Al and 1 Ni; O to 2 Al and 1 Ni"}, "top": {"eV_against_the_top_on_the_structures_mesh": 0.0, "parting_N1–H3_Å": 1.45, "forming_H3–O4_Å": 1.16, "bonded": "N to 1 Al and 2 Ni; O to 2 Al"}, "after": {"eV_against_the_top_on_the_structures_mesh": -0.49, "parting_N1–H3_Å": 2.88, "forming_H3–O4_Å": 0.98, "bonded": "N to 1 Al and 2 Ni; O to 2 Al"}}, "at_the_top": {"bonds_to_the_slab_Å": {"N1–Al(s)": [1.89], "N1–Ni(s)": [2.02, 2.15], "O4–Al(s)": [1.85, 1.93]}, "own_bonds_Å": {"N1–H2": 1.03, "H3–O4": 1.16}, "bader_charge_e": -2.14, "bader_charges_e": {"N1": -1.51, "H2": 0.36, "H3": 0.53, "O4": -1.51}, "work_function_eV": {"clean": 4.89, "with_it": 4.64}, "d_band_centre_of_the_bonded_atoms_when_clean_eV": -1.53, "largest_move_of_a_slab_atom_Å": 0.28, "wavenumbers_cm-1": "1093i 220 309 342 425 472 623 667 743 1185 1504 3318", "structure_Å": "N1 0.00 0.00 1.15; H2 0.08 -0.31 2.13; H3 -0.48 1.34 1.42; O4 -1.04 2.33 1.21; Al(s) 1.28 -0.87 0.05; Ni(s) 0.61 1.59 -0.16; Ni(s) -1.40 -0.77 -0.09; Al(s) -0.53 3.85 0.14; Al(s) -2.28 1.65 0.03"}}, "notes_on_the_results": {"doubts": ["The minimum just before the top, with the reactants side by side, lies 0.18 eV below them apart, so the barrier from there is that much higher."]}, "run_times": ["a search for a fragment's poses with the learned potential PET-MAD (67 atoms): 60 s on 16 vCPUs (AMD EPYC).", "a search for a step's saddles with the learned potential PET-MAD (68 atoms): 591 s on 16 vCPUs (AMD EPYC).", "rev-vdW-DF2 search for a saddle and its ends in our DFT code, with the learned potential PET-MAD choosing the steps (68 atoms): 464 s on 16 vCPUs (AMD EPYC).", "rev-vdW-DF2 relaxation of a slab in our DFT code (64 atoms): 23 s on 16 vCPUs (AMD EPYC).", "rev-vdW-DF2 single point on a slab in our DFT code, with a search for lower electronic states, 3 runs (64 to 68 atoms): 11 to 162 s each on 16 vCPUs (AMD EPYC).", "r²SCAN+rVV10 single point on a slab in our DFT code, with a search for lower electronic states, 2 runs (64 to 68 atoms): 71 to 74 s each on 16 vCPUs (AMD EPYC).", "optB88-vdW single point on a slab in our DFT code, with a search for lower electronic states, 2 runs (64 to 68 atoms): 18 to 35 s each on 16 vCPUs (AMD EPYC).", "RPBE single point on a slab in our DFT code, with a search for lower electronic states, 2 runs (64 to 68 atoms): 17 to 25 s each on 16 vCPUs (AMD EPYC).", "searches for saddles and their ends with a learned potential, and not DFT (68 atoms): 16 s on one shared H100.", "rev-vdW-DF2 force constants of an adsorbate by finite differences in our DFT code (68 atoms): 287 s on 16 vCPUs (AMD EPYC)."]}